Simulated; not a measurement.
{"formula": "BaPdCl4", "space_group": "Pbcn", "property": "orbital make-up of the electronic states", "method": {"name": "r²SCAN+rVV10, with Löwdin's projections of the states", "program": "our DFT code", "known_error": "In our tests on 61 crystals, our DFT code and VASP agreed within 0.05 eV on a centre and 1 point on a share nine times in ten, but another choice of orbitals often changes a share by 10 to 60% of itself, and typically moves a centre by 0.1 eV, or by 0.3 for an early metal's d and 0.7 for a metal's p."}, "notes": ["Our DFT code projects the states on free atoms' orbitals, made orthogonal by Löwdin's method, and our own script averages over energy, so counts and shares are approximate.", "A shell's centre is the mean energy of the middle 80% of its filled states, over all its element's atoms, and its marks are the means around their 10% and 90% points. Its count includes its share of the bonds, so a formally empty shell has one too.", "Energies are from the valence-band top, and states are counted down to −12 eV, or −17 for Ba 5p and Cl 3p. A shell may have gaps between its marks, so its centre is a mean and needn't be a level. Weight in a distant band can pull a mark far out, and the centre too.", "The shares of the highest filled and the lowest empty state are means over any states that are degenerate with them. Those within 0.3 eV can differ, since a flatter band nearby can outweigh that state.", "The rest of the states lies in shells that aren't named, such as most elements' outer s, or in no orbital, as between the atoms. Most metals' empty p shells aren't projected on, so their neighbours' counts and shares take in part of that weight.", "The empty d shell of Ba is projected on for the shares, and not for the counts.", "The d shell of Ba is wide enough to take in part of the neighbours' states, so its weight in the filled states can be too high.", "These states are calculated without spin–orbit coupling, which would split Ba 5p.", "The remaining notes are on the crystal's structure and ground state.", "In our tests on compounds of Rh, Ir, Pd, Pt or Au with oxygen or a halogen, the gap in r²SCAN+rVV10 was typically 30 to 50% narrower than HSE06's, which may itself be too wide."], "structure": {"cell": {"a": 6.849, "b": 12.544, "c": 7.408}, "sites": [["Ba", "4c", 0, 0.352, 0.25], ["Pd", "4a", 0, 0, 0], ["Cl", "8d", 0.1094, 0.1734, 0.5318], ["Cl", "8d", 0.2057, 0.4361, 0.6085]], "relaxed_in": "r²SCAN+rVV10", "starting_structure": "a measured one from the Crystallography Open Database"}, "values": {"filled_shells": {"Ba 5p": {"electrons_per_atom": 6.0, "centre_eV": -11.72, "lower_mark_eV": -11.9, "upper_mark_eV": -11.6}, "Pd 4d": {"electrons_per_atom": 8.8, "centre_eV": -1.74, "lower_mark_eV": -4.5, "upper_mark_eV": -0.3}, "Cl 3p": {"electrons_per_atom": 5.6, "centre_eV": -2.7, "lower_mark_eV": -4.5, "upper_mark_eV": -1.0}}, "shares_within_0.3_eV_of_the_valence_band_top_percent": {"Pd 4d": 73, "Cl 3p": 21, "Ba 5d": 1, "the rest": 6}, "shares_within_0.3_eV_of_the_conduction_band_bottom_percent": {"Pd 4d": 46, "Cl 3p": 45, "Ba 5d": 2, "the rest": 7}, "shares_of_the_highest_filled_state_percent": {"Pd 4d": 76, "Cl 3p": 16, "the rest": 7}, "shares_of_the_lowest_empty_state_percent": {"Pd 4d": 48, "Cl 3p": 41, "Ba 5d": 2, "the rest": 9}}, "ground_state": {"method": "r²SCAN+rVV10", "program": "our DFT code", "energy_above_hull_meV_per_atom": 16, "magnetic_order": "none"}, "notes_on_the_results": {"notes": ["The highest energy at which Ba 5p holds most of the states is −11.53 eV, and the next band begins 6.50 eV above that."]}, "run_times": {"this_property": ["Our DFT code, r²SCAN+rVV10 single point with density of states, 2 runs (24 atoms, 48 k-points, 320-point k-mesh for the density of states): 55 to 66 s each on 16 vCPUs (AMD EPYC).", "Of these, the runs added for the analysis of the shells (methods run: r²SCAN+rVV10) used 18 vCPU-minutes.", "Of these, the runs added for the analysis of the band edges (methods run: r²SCAN+rVV10) used 15 vCPU-minutes.", "A calculation may also rest on runs that weren't added for it."]}}